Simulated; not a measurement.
{"formula": "Ba2AgAl", "space_group": "P2_1/m", "property": "optical response and colour of a metal", "method": {"name": "r²SCAN", "program": "dft", "known_error": "In our tests on 21 metals, its reflectance near 633 nm missed the measured one by 4 percentage points in the median, but by 19 to 28 in copper, TiN and AuAl₂, and in an earlier test by 38 in VN."}, "notes": ["The spectrum is that of independent particles, without local fields or spin–orbit coupling. The free electrons' damping isn't calculated, but taken as 0.1 eV. The transitions between bands are smeared by 0.1 eV, and their lifetimes, which would smooth peaks and dips, are left out.", "A reflectance is a flat surface's at normal incidence, and the colour is that of its mirror reflection in daylight. They and ε are means over polarisations. The film is free-standing and has that mean ε, and the sunlight is AM1.5G. The sphere is far smaller than the wavelength, and a value for a range is a mean over photon energy. The dip is the lowest clear local minimum from 390 to 750 nm, and its place is only rough.", "r²SCAN puts the filled d bands of Ag too high, so any transitions from them begin too low, in a true metal by some tenths of an eV.", "The lowest plasmon is taken as the first energy at which ε₁ rises through zero with an ε₂ under 2, or under 5 if that zero is sharp. The strongest peak of energy loss can lie far higher."], "values": {"unscreened_plasma_energy_of_free_electrons_eV": 1.55, "least_unscreened_plasma_energy_over_polarisations_eV": 0.94, "polarisation_of_plasmon_and_onset": "in the direction in which the crystal conducts best", "lowest_plasmon_eV": 7.95, "interband_onset_eV": null, "reflectance_percent": {"450 nm": 42, "550 nm": 50, "633 nm": 53, "650 nm": 53}, "permittivity_at_633_nm": {"ε1": -1.8, "ε2": 15}, "dip_in_reflectance": {"wavelength_nm": 400, "reflectance_percent": 39}, "interband_ε2": {"0.5 eV": 50, "0.75 eV": 36, "1 eV": 22, "1.25 eV": 20, "1.5 eV": 18, "2 eV": 14, "3 eV": 6.7, "5 eV": 2.8}, "plasmonic_quality_−ε1/ε2_at_633_nm": 0.12, "colour_CIELAB": {"L*": 76, "a*": 0, "b*": 8, "C*": 8}, "sunlight_absorbed_by_an_opaque_piece_percent": 47, "daylight_through_a_10_nm_film_percent": 36, "width_of_hyperbolic_range_eV": 0.0, "absorption_of_a_small_sphere_in_water_um2_per_um3": {"400 to 700 nm": 28, "700 to 1350 nm": 7.0}, "mean_interband_ε2_from_800_to_2500_nm": 28}, "structure": {"cell": {"a": 6.303, "b": 4.897, "c": 9.761, "beta": 100.52}, "sites": [["Ba", "2e", 0.2175, 0.25, 0.4162], ["Ba", "2e", 0.7273, 0.25, 0.9373], ["Ag", "2e", 0.6785, 0.25, 0.2758], ["Al", "2e", 0.1923, 0.25, 0.7666]], "relaxed_in": "r²SCAN", "starting_structure": "a guess, made by putting other elements into a known structure and scaling its cell"}, "ground_state": {"method": "r²SCAN", "program": "dft", "energy_above_hull_meV_per_atom": 44, "magnetic_order": "none"}, "notes_on_the_results": {"notes": ["The free electrons' plasma energy is 1.55 eV (2.2 along b, 1.2 at 44° from c and 0.9 at 33° from a). The plasmon is given for light polarised in the direction in which the crystal conducts best. That polarisation's ε₁ first rises through zero at 0.47 eV, but with an ε₂ of 71 that is too damped to count as a plasmon. The lowest zero that is sharp, or has little loss, is the plasmon at 7.95 eV.", "For light polarised in the direction in which the crystal conducts best, the ε₂ of the transitions between bands is already over 1 at 0.3 eV, the lowest energy that is looked at, so no onset is given. A clear window, in which it stays under 1 just above the plasmon, is looked for only where the plasmon lies under 5 eV.", "At 633 nm, by axis, ε is −4.9 + 8.6i along b, −2.5 + 13i at 29° from c and 2.1 + 22i at 19° from a. Depending on the polarisation, the reflectance runs from 51 to 55%, a contrast of 5 points by the unrounded values.", "The absorption of a small sphere of it in water has no strong, clear peak between 0.5 and 5 eV, but rises to 116 μm² per μm³ by 5 eV. The sphere's plasmon needs ε₁ near −3.5 and a small ε₂.", "From 0.54 eV to 2.02 eV, ε₁ is negative for one polarisation and positive for another, and that is the widest of several such stretches. But to count as hyperbolic it has to be larger in size than ε₂ in both, and no such range is 0.05 eV wide. Within that stretch it comes nearest at 0.88 eV, where ε is −18 + 32i along b and 13 + 20i at 8° from a."]}, "run_times": {"this_property": ["r²SCAN single point with independent-particle optics (8 atoms, 210 k-points, 105-point k-mesh for the optics, 142 bands, k·p interpolation between the k-points): 3.4 min on 4 vCPUs (Intel Xeon)."]}}